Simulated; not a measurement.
{"formula": "HfSnO4", "space_group": "Cmmm", "property": "vacancy", "of": {"defect": "Sn vacancy", "charge": 0}, "method": {"name": "r²SCAN supercell, relaxed in a fixed cell", "program": "dft", "known_error": "In 25 pure metals the vacancy's energy was 0.3 eV from the measured one on average and up to 1.1 eV off, and five vacancies other than O's in compounds with a gap were 0.2 to 1.1 eV too low; no alloy or metallic compound was checked, and of magnetic compounds only two oxides, whose O vacancies were 0.3 and 0.9 eV too high."}, "notes": ["It is in a supercell of 96 atoms that repeats every 11.6 Å.", "In the compound the chemical potential of Sn is at most its element's, and wherever it is lower, the vacancy costs less by as much.", "Only the neutral defect was calculated, though in a crystal with a gap a charged one may cost less.", "The values leave out spin–orbit coupling.", "The remaining notes are on the crystal's structure and ground state.", "The gap in r²SCAN is typically 20 to 30% too narrow, by our tests."], "caution": "Some of these results are doubtful; see the notes after them.", "values": {"formation_energy_with_its_atom_put_in_its_element_eV": 11.8, "the_same_with_no_atom_moved_eV": 14.01, "element_as": "grey Sn (space group Fd-3m)", "change_of_net_moment_muB": 2.0}, "structure": {"cell": {"a": 6.779, "b": 6.831, "c": 3.201}, "sites": [["Hf", "2a", 0, 0, 0], ["Sn", "2c", 0.5, 0, 0.5], ["O", "4h", 0.1957, 0, 0.5], ["O", "4i", 0, 0.3062, 0]], "relaxed_in": "r²SCAN", "starting_structure": "a calculated one, made by putting other elements into a structure from the Materials Project or the Crystallography Open Database and relaxing it with the learned potential PET-OMat"}, "ground_state": {"method": "r²SCAN", "program": "dft", "energy_above_hull_meV_per_atom": 26, "magnetic_order": "none"}, "notes_on_the_results": {"notes": ["Those differ slightly, which adds to the error of any difference between the runs, and can by itself fail a check.", "Relaxing moves the nearest atoms: 6 O by between 0.76 Å inwards and 0.13 Å outwards. The distances that shorten by 0.4 Å or more, to under 3.6 Å, are 1 O–O from 3.20 to 1.20 Å, 2 Hf–O from 3.82 to 3.35 Å and 2 O–O from 4.15 to 3.40 Å.", "The crystal's gap in r²SCAN is 3.05 eV, and the vacancy leaves 1.0 empty states in it, about 1.4 eV above the valence band, and 1.0 empty states in it, about 1.8 eV above the valence band.", "Many real oxides, nitrides and halides trap a hole on one or two anions beside a cation's vacancy, and a functional without exact exchange tends to spread it. So such a vacancy's empty levels may lie much deeper in the gap, and nothing here shows that it is a shallow acceptor.", "A learned potential (PET-OMat) gave DFT its first guess. It also pushed the atoms around this vacancy to look for other minima, and the lowest that it reached in that way led DFT to a higher form. Seven further starting structures for DFT had a new bond or two between the vacancy's anions, or one anion moved into the empty site. One of the first kind gave the lowest form. Also relaxed: the same site from a pushed guess, 0.15 eV higher (its largest move is O's 1.57 Å and its shortest new contact is O–O at 1.23 Å); the same site from a starting structure with bonded anions, 0.28 eV higher (its largest move is O's 1.87 Å, its shortest new contact is O–O at 1.42 Å and its highest filled level lies about 0.4 eV above the valence band); the same site from a starting structure with an anion in the empty site, 0.80 eV higher (its largest move is O's 1.60 Å, its shortest new contact is O–O at 1.46 Å and its highest filled level lies about 1.0 eV above the valence band); the same site from a starting structure with bonded anions, 0.93 eV higher; the same site from its first guess, 1.14 eV higher; the same site from a starting structure with bonded anions, 1.74 eV higher; the same site from a starting structure with bonded anions, 3.57 eV higher."]}, "run_times": {"this_property": ["The learned potential PET-OMat, relaxations of a supercell with a vacancy (95 atoms, 1 defect position): 78 s on 16 vCPUs (AMD EPYC).", "r²SCAN relaxation in a fixed cell, 4 runs (95 atoms, 4 k-points): from 64 s (5 steps) to 3.6 min (11 steps) on 4 vCPUs (Intel Xeon 6975P-C), summing to 9.8 min.", "r²SCAN relaxation in a fixed cell, 7 runs (4 k-points): from 43 s (96 atoms, 5 steps) to 2.1 min (95 atoms, spin-polarised, 14 steps) on 16 vCPUs, summing to 7.9 min.", "r²SCAN relaxation in a fixed cell, 3 runs (95 atoms, 4 k-points): from 7 s (13 steps) to 8 s (18 steps) on one H100 GPU, summing to 23 s.", "r²SCAN single point, 10 runs (95 atoms, spin-polarised): from 25 s to 6.6 min (both of those: 4 k-points) on 16 vCPUs, summing to 15 min.", "r²SCAN single point, 9 runs: from 3 s (6 atoms, 64 k-points) to 8.3 min (95 atoms, 4 k-points, spin-polarised) on 4 vCPUs, summing to 24 min.", "r²SCAN single point, 6 runs (95 atoms, spin-polarised): from 5 s (4 k-points) to 7 s (16 k-points) on one H100 GPU, summing to 30 s.", "r²SCAN single point, 2 runs (95 atoms, 4 k-points, spin-polarised): 10 to 14 s each on one H100 GPU.", "r²SCAN single point, 2 runs (95 atoms, 4 k-points, spin-polarised): 3.1 to 4.1 min each on 16 vCPUs.", "Together these used 11 vCPU-hours and 76 s of an H100.", "Its runs, timed or not, include those on the perfect crystal, but not any shared ones behind its element's energy."]}}